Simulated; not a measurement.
{"formula": "Sr7Y6SeF30", "space_group": "R-3", "property": "refractive index and optical absorption", "method": {"name": "r²SCAN by independent particles, moved to HSE06's gap, without excitons, local fields, phonons or spin–orbit coupling", "program": "dft", "known_error": "In our tests on 54 crystals with direct gaps over 1.2 eV, it missed the refractive index measured below the gap by 3% on average, while Abbe numbers were about a quarter too high, and absorption near the edge was often only half the measured."}, "notes": ["The onsets rest on HSE06's gap, which is too narrow in such halides, and leave out excitons, which lower a real edge and so take back part of that error. In our tests on five, that gap lay from 1.5 eV under the measured edge of absorption to 0.3 above it.", "Coordinates of k are in the reciprocal axes of the conventional cell.", "The remaining notes are on the crystal's structure and ground state.", "The gap of a halide in r²SCAN is typically 25 to 35% too narrow, by our tests."], "caution": "Some of these results are doubtful; see the notes after them.", "structure": {"cell": {"a": 14.469, "c": 9.849}, "sites": [["Sr", "3a", 0, 0, 0], ["Sr", "18f", 0.0108, 0.4353, 0.6722], ["Y", "18f", 0.0521, 0.8668, 0.3246], ["Se", "3b", 0, 0, 0.5], ["F", "18f", 0.0235, 0.4424, 0.9245], ["F", "18f", 0.0282, 0.4257, 0.422], ["F", "18f", 0.0394, 0.8996, 0.7528], ["F", "18f", 0.0511, 0.8651, 0.087], ["F", "18f", 0.0579, 0.2319, 0.5038]], "relaxed_in": "r²SCAN", "starting_structure": "a guess, made by putting other elements into another crystal's structure, and relaxing or resizing it with learned potentials"}, "values": {"refractive_index_at_long_wavelengths": 1.62, "electronic_permittivity": 2.62, "refractive_index_at_589_nm": 1.64, "refractive_index_at_589_nm_by_polarisation": {"across c": 1.63, "along c": 1.64}, "birefringence_at_long_wavelengths": 0.005, "birefringence_at_589_nm": 0.005, "abbe_number": 58, "onset_of_direct_absorption_at_1_per_μm_eV": 6.44, "onset_above_band_gap_eV": 0.0, "onset_of_direct_absorption_at_10_per_μm_eV": 6.44, "direct_absorption_at_589_nm_per_μm": 0, "efficiency_of_an_ideal_solar_cell_0.5_μm_thick_by_direct_absorption_percent": 0.0}, "ground_state": {"method": "r²SCAN", "program": "dft", "energy_above_hull_meV_per_atom": 0, "magnetic_order": "none"}, "notes_on_the_results": {"notes": ["Every transition is moved up by 0.86 eV, which makes the least direct gap 6.44 eV, as in HSE06. That is also its band gap.", "The transition across r²SCAN's least direct gap, at the zone-boundary point k = (0.5, 0, 0.5), is allowed: its Kane energy 2|p|²/m is 1.36 eV, as a mean over polarisations (0.96 across c and 2.2 along c). Another strong transition lies only 0.05 eV higher, and isn't counted.", "Up to 13 eV, the mean ε₂, smoothed by 0.1 eV, has peaks of 3.3 at 6.5 eV, 1.5 at 7.2 eV and 3.8 at 12.0 eV.", "Spin–orbit coupling, which is left out, narrows the band gap by 0.09 eV, and may move the onsets by as much.", "The remaining notes are on the crystal's structure and ground state.", "The crystal's relaxation began in space group R3 with 44 atoms in the primitive cell, and ended within 0.03 Å of the higher symmetry of space group R-3."]}, "run_times": {"this_property": ["HSE06 single point with band energies (44 atoms, 3×3×3 k-mesh, bands at 3 k-points): 84 s on 32 vCPUs (AMD EPYC).", "r²SCAN single point with independent-particle optics (44 atoms, 28 k-points, 383 bands, k·p interpolation between the k-points): 69 s on 16 vCPUs (AMD EPYC).", "r²SCAN single point with independent-particle optics (44 atoms, 28 k-points, 1 k-point for the optics, 154 empty bands): 36 s on 16 vCPUs (AMD EPYC).", "Together these used 73 vCPU-minutes."]}}